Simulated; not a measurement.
{"formula": "NiSnBi", "space_group": "R-3m", "property": "relaxed structure and formation energy", "method": {"name": "r²SCAN+rVV10", "program": "our DFT code", "known_error": "On layered crystals in our tests, it missed measured formation enthalpies by 0.08 eV per atom and volumes by 1.9% on average. Its competing phases and elements may have used any of our builds. Put on one zero, their energies agreed within 0.13 meV per atom in nine of ten, but about one magnetic run in fifty ended in another state."}, "notes": ["A learned potential took the relaxation's first steps, and DFT finished it. No distortion of lower symmetry was looked for, except any that an order of spins or orbitals brings, so the crystal may be unstable against one.", "The values with spin–orbit coupling rest on a further run, with no atom moved. All the others leave it out. In our tests on six compounds, our DFT code and VASP differed by 0.01 eV per atom on average in the coupling's effect on the formation energy.", "The hull is built from a list of measured and predicted phases of these elements, in the same method. Most of those were relaxed by a learned potential and then loosely by DFT, which in a few left the potential's cell as it was.", "In our tests the cohesive energies of 22 transition metals missed by 0.4 eV per atom on average, and a compound carries its elements' errors in proportion.", "Without spin–orbit coupling, which lowers free atoms of Tl, Pb, Bi and Po, the cohesive energy is too high.", "The states at the Fermi level are averaged over about 0.1 eV.", "The formation energy is relative to ferromagnetic fcc Ni, grey Sn and rhombohedral Bi.", "Our list of phases has no other structure of this formula, so none was compared."], "values": {"formation_energy_eV_per_atom": -0.059, "energy_above_hull_meV_per_atom": 101, "cohesive_energy_eV_per_atom": 3.7, "band_gap_eV": 0.0, "states_at_fermi_level_per_eV_per_atom": 0.32, "unenhanced_sommerfeld_coefficient_mJ_per_K2_per_mol_of_atoms": 0.76, "density_g_per_cm3": 9.38, "volume_Å3_per_atom": 22.79, "magnetic_order": "none", "formation_energy_with_spin_orbit_eV_per_atom": -0.045, "band_gap_with_spin_orbit_eV": 0.0, "states_at_fermi_level_with_spin_orbit_per_eV_per_atom": 0.34, "dimensions_of_bonding": 2, "is_polar": false, "nearest_neighbours_Å": {"Ni–Sn": 2.56, "Ni–Bi": 2.77}, "neighbours": {"Ni": "4 Sn (3 at 2.56 and 1 at 2.67 Å) and 3 Bi at 2.77 Å", "Sn": "4 Ni (3 at 2.56 and 1 at 2.67 Å), 3 Sn at 3.10 Å and 3 Bi at 3.19 Å", "Bi": "3 Ni at 2.77 Å and 3 Sn at 3.19 Å"}, "shortest_distances_of_other_pairs_Å": {"Bi–Bi": 3.72}, "lowest_mixture_of_other_formulas": [{"formula": "NiSn", "space_group": "P6_3/mmc", "share_of_atoms": 0.667, "formation_energy_eV_per_atom": -0.241}, {"formula": "Bi", "share_of_atoms": 0.333}], "energy_above_that_mixture_meV_per_atom": 101}, "structure": {"cell": {"a": 4.229, "c": 26.486}, "sites": [["Ni", "6c", 0, 0, 0.2314], ["Sn", "6c", 0, 0, 0.1307], ["Bi", "6c", 0, 0, 0.3862]], "relaxed_in": "r²SCAN+rVV10", "before_relaxation": {"source": "a calculated one from the Alexandria database", "space_group": "R-3m", "cell": {"a": 4.342, "c": 26.028}, "sites": [["Ni", "6c", 0, 0, 0.2329], ["Sn", "6c", 0, 0, 0.1295], ["Bi", "6c", 0, 0, 0.3846]]}}, "notes_on_the_results": {"notes": ["The strongest bonds, judged by their lengths, form layers, and the shortest contact between those is Bi–Bi at 3.72 Å.", "No lower state came from starting with parallel spins."]}, "run_times": {"relaxation_and_ground_state": ["The learned potential PET-OMat, first guess at the structure, which DFT may not use (6 atoms): 8 s on 4 vCPUs (Intel Xeon).", "Our DFT code, r²SCAN+rVV10 single point, 4 runs (6 atoms): from 5 s (81 k-points, spin-polarised) to 7 s (338 k-points, spin-polarised, light settings) on 4 vCPUs (AMD EPYC), summing to 24 s.", "Our DFT code, r²SCAN+rVV10 relaxation, 2 runs (6 atoms): 10 s (722 k-points, 5 steps) and 12 s (338 k-points, 7 steps) on 16 vCPUs (AMD EPYC).", "Our DFT code, r²SCAN+rVV10 single point with band energies (6 atoms, 392 k-points, bands at 180 k-points): 8 s on 16 vCPUs (AMD EPYC).", "Our DFT code, r²SCAN+rVV10 single point with density of states (6 atoms, 196 k-points, 1,568-point k-mesh for the density of states): 8 s on 16 vCPUs (AMD EPYC).", "Our DFT code, r²SCAN+rVV10+SOC single point with density of states (6 atoms, 196 k-points, 1,568-point k-mesh for the density of states): 18 s on 16 vCPUs (AMD EPYC).", "Together these used 17 vCPU-minutes."]}}